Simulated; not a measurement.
{"material": "amorphous BScO₃ on 4H-SiC", "family": "amorphous insulators on GaN and silicon carbide", "design": {"channel": "4H-SiC", "host": "Sc", "guest": "B", "share": 0.5, "nitrogen": 0}, "what": "one cell of amorphous BScO₃", "formula": "Sc24B24O72", "method": "Quenched from the melt with the learned potential PET-MAD, which also gave the vibrations, and relaxed with its cell in r²SCAN (our DFT code). The gap with vibrations is from one snapshot, so its difference from the gap at rest is noisy. A gap is at Γ. It passes over one filled level for every 20 anions, and up to as many empty ones that are spread over fewer than ten atoms. The optical permittivity is from r²SCAN in VASP.", "check_against_measurements": {"summary": "Barriers for holes were compared with 18 photoemission values from three groups, mostly of simple oxides on GaN. A change of insulator within one group's values was 0.63 eV off, against 1.03 eV for predicting no change, but among the metal oxides alone it was hardly better than predicting no change. Barriers for electrons failed the same check (1.6 eV off, no better than no change), and oxynitrides, the interface's own dipole and the other properties are unchecked.", "properties": {"barrier for holes": {"bar": "missed, with an error in a change of 0.63 eV, where 0.5 was allowed and predicting no change gives 1.03", "least_change_taken_as_resolved": "0.65 eV"}}, "failed": {"barrier for electrons": "an error in a change of 1.63 eV, against a bar of 0.50 and 1.60 for predicting no change"}}, "known_limit": "Against 12 measured cases on GaN and SiC, ten of this method's conduction edges were within about 0.8 eV, as often high as low. MgO's was about 3 eV too low, and that of an oxide of Al and Ti 1.5 eV too high. So a change in the barrier for electrons between insulators was no better than predicting none.", "caveats": ["By our own rule, a cell is partly crystallised if its cations' strongest Bragg peak is over half a perfect crystal's. Glassy ones have 0.15 to 0.4 of it, and some lie between.", "The hybrid's gaps of these glasses can miss those of real films by about 2 eV either way. Silica's is 9.9 eV against a measured 8.9 (Afanas'ev and Stesmans, 2000), and MgO's barriers on GaN are 2.3 eV for holes and 0.1 for electrons, against a measured 1.2 and 2.8 (Supardan and colleagues, 2019)."], "quench_ps": 14.7, "partly_crystallised": false, "density_g_cm3": 2.717, "optical_permittivity_zz": 3.067, "gap_ev": {"r2scan": 4.639, "hse06": 6.024, "dielectric_dependent_pbe0": 7.651, "dielectric_dependent_pbe0_with_vibrations": 7.295}, "cations": {"B": {"anions_around": 3.167, "median_bond_angstrom": 1.384}, "Sc": {"anions_around": 5.875, "median_bond_angstrom": 2.114}}, "largest_force_left_ev_angstrom": 0.045, "structure_from_learned_potential": {"lattice_angstrom": [[11.622, 0.0, 0.0], [0.0, 11.622, 0.0], [0.0, 0.0, 11.622]], "sites_fractional": [["O", 0.7579, 0.8464, 0.8618], ["O", 0.0896, 0.5531, 0.0534], ["O", 0.254, 0.2167, 0.922], ["O", 0.3677, 0.0396, 0.5506], ["B", 0.3717, 0.0258, 0.1934], ["O", 0.0019, 0.3047, 0.9476], ["B", 0.9852, 0.4477, 0.5334], ["O", 0.1083, 0.7606, 0.4148], ["B", 0.4252, 0.547, 0.0957], ["O", 0.1293, 0.5742, 0.2516], ["O", 0.8609, 0.1016, 0.7428], ["O", 0.5192, 0.8293, 0.932], ["Sc", 0.6017, 0.9214, 0.7994], ["O", 0.9777, 0.6851, 0.1634], ["B", 0.772, 0.0708, 0.6728], ["O", 0.6418, 0.0196, 0.9448], ["B", 0.3745, 0.935, 0.6132], ["B", 0.0664, 0.6101, 0.1576], ["B", 0.1504, 0.8305, 0.3333], ["B", 0.2507, 0.1125, 0.8577], ["Sc", 0.4507, 0.4205, 0.6789], ["O", 0.3554, 0.1208, 0.1243], ["Sc", 0.3558, 0.8688, 0.9543], ["Sc", 0.7273, 0.2351, 0.4152], ["O", 0.6323, 0.6417, 0.2949], ["B", 0.7342, 0.5871, 0.9842], ["Sc", 0.2532, 0.6008, 0.9675], ["O", 0.8325, 0.6857, 0.7499], ["B", 0.5286, 0.5982, 0.2687], ["O", 0.8387, 0.404, 0.8048], ["O", 0.6998, 0.1575, 0.2663], ["Sc", 0.5956, 0.0229, 0.3049], ["O", 0.7125, 0.6847, 0.0524], ["O", 0.6536, 0.9514, 0.1692], ["O", 0.4126, 0.0354, 0.3005], ["O", 0.1916, 0.4102, 0.4005], ["Sc", 0.7577, 0.5378, 0.7249], ["B", 0.6013, 0.5495, 0.5553], ["O", 0.0429, 0.0583, 0.5414], ["O", 0.8866, 0.1859, 0.4273], ["O", 0.9779, 0.1599, 0.2042], ["O", 0.6707, 0.5647, 0.8877], ["Sc", 0.9336, 0.1867, 0.588], ["Sc", 0.3911, 0.1765, 0.4247], ["O", 0.8189, 0.5184, 0.0296], ["O", 0.2598, 0.761, 0.0712], ["O", 0.3229, 0.3177, 0.0874], ["O", 0.5194, 0.5392, 0.1662], ["O", 0.0396, 0.3333, 0.5178], ["O", 0.6792, 0.6309, 0.5334], ["O", 0.3151, 0.5376, 0.1328], ["B", 0.28, 0.3185, 0.9771], ["Sc", 0.6917, 0.7573, 0.416], ["O", 0.7151, 0.9686, 0.6682], ["O", 0.4295, 0.6166, 0.3345], ["O", 0.5026, 0.2969, 0.7786], ["O", 0.7763, 0.3972, 0.3953], ["O", 0.4272, 0.5853, 0.7308], ["O", 0.6654, 0.2074, 0.8619], ["Sc", 0.9969, 0.0682, 0.3658], ["Sc", 0.9352, 0.846, 0.2332], ["B", 0.051, 0.2432, 0.2378], ["Sc", 0.8003, 0.6181, 0.1954], ["O", 0.2202, 0.2275, 0.5175], ["Sc", 0.9654, 0.4246, 0.0618], ["O", 0.6203, 0.9149, 0.4383], ["B", 0.0943, 0.5443, 0.698], ["O", 0.3068, 0.6283, 0.5013], ["O", 0.6343, 0.7427, 0.746], ["O", 0.3484, 0.9222, 0.1377], ["O", 0.0726, 0.5348, 0.5811], ["O", 0.3209, 0.735, 0.8563], ["O", 0.8657, 0.9814, 0.3118], ["O", 0.1044, 0.2261, 0.3464], ["Sc", 0.1336, 0.3152, 0.8139], ["O", 0.8633, 0.9112, 0.0946], ["B", 0.2826, 0.8229, 0.1668], ["B", 0.8702, 0.4491, 0.3523], ["B", 0.7487, 0.7577, 0.7847], ["Sc", 0.863, 0.2393, 0.8623], ["O", 0.9831, 0.283, 0.7278], ["O", 0.7412, 0.151, 0.5884], ["O", 0.3983, 0.3129, 0.5426], ["B", 0.4076, 0.5985, 0.4493], ["Sc", 0.138, 0.5944, 0.4249], ["O", 0.4334, 0.5741, 0.9825], ["B", 0.3471, 0.2299, 0.1653], ["O", 0.1709, 0.6168, 0.7427], ["B", 0.1326, 0.3098, 0.4399], ["O", 0.895, 0.4389, 0.6175], ["O", 0.8825, 0.4679, 0.235], ["O", 0.0365, 0.4708, 0.7711], ["B", 0.6953, 0.121, 0.9412], ["Sc", 0.2282, 0.4219, 0.2295], ["O", 0.182, 0.1309, 0.7621], ["B", 0.2887, 0.3029, 0.5849], ["O", 0.3009, 0.0154, 0.8873], ["O", 0.9569, 0.4971, 0.4232], ["Sc", 0.5797, 0.0322, 0.5707], ["O", 0.5414, 0.0972, 0.7384], ["O", 0.7918, 0.1504, 0.0032], ["Sc", 0.5199, 0.6645, 0.8561], ["O", 0.0834, 0.3381, 0.1758], ["Sc", 0.1924, 0.0501, 0.6105], ["O", 0.8256, 0.7409, 0.3172], ["O", 0.2528, 0.8021, 0.2769], ["O", 0.2698, 0.8842, 0.6353], ["B", 0.5651, 0.2005, 0.789], ["O", 0.6207, 0.4668, 0.6381], ["Sc", 0.8133, 0.0679, 0.1676], ["B", 0.9358, 0.4003, 0.7291], ["O", 0.0903, 0.9247, 0.2946], ["O", 0.2592, 0.3574, 0.6827], ["O", 0.2452, 0.4157, 0.9248], ["Sc", 0.7098, 0.8649, 0.0308], ["O", 0.4764, 0.8953, 0.6517], ["O", 0.557, 0.1533, 0.4438], ["O", 0.49, 0.5382, 0.5108], ["O", 0.3479, 0.2676, 0.2747], ["Sc", 0.3055, 0.7003, 0.6856]]}, "structure_after_r2scan": {"lattice_angstrom": [[11.347, 0.319, 0.127], [0.319, 11.202, -0.227], [0.127, -0.227, 11.988]], "sites_fractional": [["O", 0.7527, 0.845, 0.8747], ["O", 0.0902, 0.5515, 0.0672], ["O", 0.2619, 0.2136, 0.9135], ["O", 0.3808, 0.0387, 0.5509], ["B", 0.451, 0.0002, 0.1851], ["O", 0.0103, 0.3082, 0.9419], ["B", 0.9773, 0.445, 0.5268], ["O", 0.1127, 0.7661, 0.4219], ["B", 0.4335, 0.535, 0.0962], ["O", 0.1289, 0.5755, 0.2598], ["O", 0.8667, 0.1038, 0.7409], ["O", 0.5144, 0.834, 0.9318], ["Sc", 0.5976, 0.9281, 0.8026], ["O", 0.9621, 0.6818, 0.1784], ["B", 0.7777, 0.0655, 0.6771], ["O", 0.6367, 0.034, 0.9503], ["B", 0.3839, 0.9367, 0.6159], ["B", 0.0617, 0.609, 0.1718], ["B", 0.1411, 0.8313, 0.3351], ["B", 0.2568, 0.1083, 0.8464], ["Sc", 0.4438, 0.4212, 0.6784], ["O", 0.4221, 0.1061, 0.1166], ["Sc", 0.3444, 0.8716, 0.9692], ["Sc", 0.7107, 0.2551, 0.4025], ["O", 0.6147, 0.6219, 0.295], ["B", 0.73, 0.5797, 0.9856], ["Sc", 0.2516, 0.6051, 0.9901], ["O", 0.8468, 0.6765, 0.7638], ["B", 0.5237, 0.5556, 0.2701], ["O", 0.836, 0.4059, 0.7957], ["O", 0.6901, 0.1745, 0.2526], ["Sc", 0.63, 0.0135, 0.3156], ["O", 0.7017, 0.6835, 0.0545], ["O", 0.5719, 0.9485, 0.1653], ["O", 0.4391, 0.0299, 0.3025], ["O", 0.1951, 0.4038, 0.3958], ["Sc", 0.7494, 0.5456, 0.7184], ["B", 0.6127, 0.5676, 0.5536], ["O", 0.0384, 0.0682, 0.5314], ["O", 0.8733, 0.2085, 0.4284], ["O", 0.9803, 0.1624, 0.2053], ["O", 0.67, 0.5578, 0.8909], ["Sc", 0.9208, 0.2023, 0.587], ["Sc", 0.4007, 0.1663, 0.4084], ["O", 0.8158, 0.5064, 0.0322], ["O", 0.2413, 0.7704, 0.0848], ["O", 0.3402, 0.3042, 0.0789], ["O", 0.5263, 0.5038, 0.1629], ["O", 0.0447, 0.3303, 0.5139], ["O", 0.7142, 0.6257, 0.5502], ["O", 0.3204, 0.5376, 0.1366], ["B", 0.2913, 0.3138, 0.9754], ["Sc", 0.6664, 0.7363, 0.4262], ["O", 0.7211, 0.9616, 0.6789], ["O", 0.4256, 0.5424, 0.3408], ["O", 0.5002, 0.3141, 0.7879], ["O", 0.7502, 0.4215, 0.3825], ["O", 0.4259, 0.5908, 0.7305], ["O", 0.6676, 0.218, 0.8632], ["Sc", 0.9809, 0.0738, 0.368], ["Sc", 0.9024, 0.8489, 0.2358], ["B", 0.0638, 0.2384, 0.2389], ["Sc", 0.7782, 0.6092, 0.1938], ["O", 0.2315, 0.224, 0.507], ["Sc", 0.9732, 0.4188, 0.0705], ["O", 0.6219, 0.9074, 0.4493], ["B", 0.0781, 0.5581, 0.684], ["O", 0.3087, 0.6122, 0.5036], ["O", 0.6425, 0.7287, 0.7558], ["O", 0.3669, 0.9099, 0.1431], ["O", 0.0522, 0.5422, 0.5719], ["O", 0.3091, 0.7298, 0.8714], ["O", 0.8318, 0.0008, 0.3141], ["O", 0.1091, 0.2147, 0.3444], ["Sc", 0.1427, 0.3217, 0.8104], ["O", 0.8224, 0.9274, 0.1079], ["B", 0.2839, 0.8316, 0.1756], ["B", 0.8588, 0.4506, 0.3478], ["B", 0.7558, 0.7519, 0.7982], ["Sc", 0.8696, 0.2451, 0.8588], ["O", 0.9955, 0.2804, 0.7255], ["O", 0.7414, 0.1424, 0.5937], ["O", 0.4059, 0.3224, 0.531], ["B", 0.4127, 0.5922, 0.45], ["Sc", 0.1395, 0.5929, 0.4297], ["O", 0.4413, 0.5751, 0.9916], ["B", 0.3801, 0.214, 0.1535], ["O", 0.1505, 0.6404, 0.7168], ["B", 0.1388, 0.3033, 0.4354], ["O", 0.888, 0.4261, 0.6124], ["O", 0.881, 0.4584, 0.2336], ["O", 0.0326, 0.4798, 0.7577], ["B", 0.6955, 0.133, 0.9422], ["Sc", 0.247, 0.4152, 0.2328], ["O", 0.1929, 0.1331, 0.7525], ["B", 0.2959, 0.3065, 0.5729], ["O", 0.3006, 0.0035, 0.8754], ["O", 0.9445, 0.4887, 0.4198], ["Sc", 0.5869, 0.0338, 0.5756], ["O", 0.5403, 0.1051, 0.7466], ["O", 0.7952, 0.1625, 0.9994], ["Sc", 0.5149, 0.661, 0.862], ["O", 0.1016, 0.3279, 0.177], ["Sc", 0.193, 0.057, 0.5985], ["O", 0.7853, 0.7497, 0.3071], ["O", 0.2524, 0.8183, 0.2841], ["O", 0.2754, 0.8894, 0.6333], ["B", 0.5653, 0.2113, 0.796], ["O", 0.6057, 0.4696, 0.6154], ["Sc", 0.8214, 0.1022, 0.1585], ["B", 0.9377, 0.4007, 0.7231], ["O", 0.0607, 0.9148, 0.2933], ["O", 0.2602, 0.3591, 0.6725], ["O", 0.2533, 0.4181, 0.9305], ["Sc", 0.6772, 0.871, 0.033], ["O", 0.4845, 0.8955, 0.6616], ["O", 0.5717, 0.1483, 0.443], ["O", 0.5176, 0.6254, 0.4994], ["O", 0.3632, 0.2589, 0.2617], ["Sc", 0.2972, 0.7125, 0.6995]]}, "run_times": ["r²SCAN and HSE06 on the channel's crystal in our DFT code (8 atoms): 8 s on 16 vCPUs (Intel Xeon).", "melt, quench and vibrations of the glass with PET-MAD, 6 runs (120 atoms): 2,685 to 4,186 s each on 4 vCPUs (AMD EPYC).", "r²SCAN relaxation of the glass in our DFT code, 6 runs (120 atoms): 204 to 570 s each on 16 vCPUs (AMD EPYC, Intel Xeon).", "levels of the glass in our DFT code, once with HSE06 and twice with dielectric-dependent PBE0, 6 runs (120 atoms): 371 to 1,030 s each on 16 vCPUs (AMD EPYC, Intel Xeon).", "melt and quench of the insulator on the channel with PET-MAD, 10 runs (290 atoms): 714 to 3,155 s each on 16 vCPUs (AMD EPYC, Intel Xeon).", "r²SCAN relaxation of the stack in our DFT code, 10 runs (386 atoms): 198 to 707 s each on 16 vCPUs (AMD EPYC, Intel Xeon)."]}